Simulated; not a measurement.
{"formula": "CsLiCeBr5", "space_group": "C2/c", "property": "band gap", "method": {"name": "HSE06, without phonons or spin–orbit coupling", "program": "dft", "known_error": "We have no test on such magnets, and in our tests on 44 magnetic insulators of 3d metals HSE06 missed the measured gap by 0.7 eV on average."}, "notes": ["Coordinates of k are in the reciprocal axes of the conventional cell.", "The remaining notes are on the crystal's structure and ground state.", "r²SCAN+U can choose the wrong magnetic order, or give one to a crystal that really has none."], "caution": "The crystal's structure or ground state is in some doubt; see the notes after the results.", "values": {"band_gap_eV": 4.81, "gap_type": "direct", "valence_top_at": "zone-boundary point k = (0, 0, 0.5)", "conduction_bottom_at": "zone-boundary point k = (0, 0, 0.5)", "least_direct_gap_eV": 4.81, "sizes_of_the_largest_moments_within_atomic_spheres_μB": {"Ce": 0.99}}, "structure": {"cell": {"a": 9.684, "b": 13.071, "c": 10.9, "beta": 112.55}, "sites": [["Cs", "4e", 0, 0.3504, 0.25], ["Li", "4e", 0, 0.6921, 0.25], ["Ce", "4a", 0, 0, 0], ["Br", "4e", 0, 0.079, 0.25], ["Br", "8f", 0.1048, 0.2031, 0.6074], ["Br", "8f", 0.1944, 0.4257, 0.9252]], "relaxed_in": "r²SCAN+U (U = 1 eV on Ce)", "starting_structure": "a calculated one from the Alexandria database"}, "ground_state": {"method": "r²SCAN+U", "program": "dft", "energy_above_hull_meV_per_atom": 42, "band_gap_eV": 2.12, "magnetic_order": "antiferromagnetic", "kind_of_order_is_decided_in_this_method": false}, "notes_on_the_results": {"notes": ["The valence bands are as high at the zone-boundary point k = (0.5, 0.5, −0.5), to within 0.01 eV.", "The remaining notes are on the crystal's structure and ground state.", "The magnetic order is undecided, since the lowest states are too close to rank with confidence.", "The gap depends on the order: in r²SCAN+U and on the same k-points, another state, with a net moment of 1.0 μB per formula unit, has a gap that is 0.05 eV narrower."]}, "run_times": {"this_property": ["HSE06 single point with band energies (16 atoms, 12 k-points, bands at 6 k-points, spin-polarised): 13 min on 16 vCPUs (Intel Xeon)."]}}